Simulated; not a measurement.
{"formula": "Cs2SiBr6", "space_group": "Fm-3m", "property": "spin–orbit splittings at the band edges", "method": {"name": "r²SCAN with spin–orbit coupling", "program": "dft", "known_error": "In our tests on 11 semiconductors with no atom heavier than tellurium, r²SCAN's split-off energies were typically 5% under the measured ones (in Carrier and Wei, arXiv:cond-mat/0403409), while its gaps are usually too narrow, and its spin splittings have had only one test against measurement (Sakano et al., arXiv:1205.3005)."}, "notes": ["The bands, and so the gap, were made self-consistent with spin–orbit coupling, with no atom moved.", "The crystal has an inversion, which with time reversal keeps every level twofold, so no band's spins are split.", "The remaining notes are on the crystal's structure and ground state.", "The gap of a halide in r²SCAN+rVV10 is typically 25 to 35% too narrow, by our tests."], "values": {"r²SCAN_gap_without_the_coupling_eV": 2.02, "r²SCAN_gap_with_the_coupling_eV": 1.93, "valence_top_at": "Γ", "conduction_bottom_at": "Γ", "valence_split_off_energy_eV": 0.31, "valence_spin_splitting_meV": 0, "valence_spin_splitting_coefficient_α_eV_Å": 0, "conduction_spin_splitting_meV": 0, "conduction_spin_splitting_coefficient_α_eV_Å": 0}, "structure": {"cell": {"a": 10.563}, "sites": [["Cs", "8c", 0.25, 0.25, 0.25], ["Si", "4a", 0, 0, 0], ["Br", "24e", 0.2294, 0, 0]], "relaxed_in": "r²SCAN+rVV10", "starting_structure": "a calculated one from the Alexandria database"}, "ground_state": {"method": "r²SCAN+rVV10", "program": "dft", "energy_above_hull_meV_per_atom": 14, "magnetic_order": "none"}, "notes_on_the_results": {"notes": ["Without the coupling, the valence edge at Γ is a threefold level. With it, the edge there is fourfold, counting spins, and a twofold level lies 309 meV lower, which is the split-off energy.", "Without the coupling, the conduction edge isn't a threefold level that lies clear of the other bands, so it gets no split-off energy."]}, "run_times": {"this_property": ["r²SCAN single point, 2 runs (9 atoms): 4 s (3×3×3 k-mesh) and 4 s (5×5×5 k-mesh) on 4 vCPUs (Intel Xeon).", "r²SCAN single point with band energies, 2 runs (9 atoms, 3×3×3 k-mesh): 6 s (bands at 2 k-points) and 9 s (bands at 20 k-points) on 4 vCPUs (Intel Xeon).", "r²SCAN+SOC single point with band energies (9 atoms, 3×3×3 k-mesh, with a search for the band edges over many further k-points): 5 s on 16 vCPUs (Intel Xeon).", "Together these used 2.9 vCPU-minutes."]}}